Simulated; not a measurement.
{"formula": "Li2MnGeO4", "space_group": "Pmn2_1", "property": "effective masses", "method": {"name": "r²SCAN+U without spin–orbit coupling or phonons, as the bare bands' conductivity masses, averaged over each edge's carriers at 300 K", "program": "The DFT code and BoltzTraP2 26.3.1"}, "notes": ["A carrier's mass is the harmonic mean over directions.", "The distance to the next band is the least at one k-point, among the states within 0.1 eV of the edge.", "The masses are averaged over magnetic domains.", "The moments are held in their order, which a real crystal may have lost at 300 K. Another order, even of nearly the same energy, can halve or double a heavy mass.", "These masses can depend strongly on the U, and with the same U two codes differed by a quarter in one of our tests. Real carriers in such a crystal may hop as small polarons, which are left out.", "The remaining notes are on the crystal's structure and ground state.", "In our tests on oxides of divalent Mn or Ni, the gap in r²SCAN with a U was mostly too narrow, by up to 1.8 eV.", "r²SCAN+U can choose the wrong magnetic order, or give one to a crystal that really has none."], "caution": "Some of these results are doubtful; see the notes after them.", "structure": {"cell": {"a": 6.464, "b": 5.446, "c": 5.057}, "sites": [["Li", "4b", 0.2497, 0.1691, 0], ["Mn", "2a", 0, 0.3235, 0.4977], ["Ge", "2a", 0, 0.6779, 0.0062], ["O", "2a", 0, 0.3666, 0.9061], ["O", "2a", 0, 0.6819, 0.3548], ["O", "4b", 0.2224, 0.8281, 0.8874]], "relaxed_in": "r²SCAN+U (U = 1.7 eV on Mn)", "starting_structure": "a calculated one from the Materials Project"}, "values": {"electron_mass_mₑ": 0.46, "electron_masses_by_direction_mₑ": {"along a": 0.44, "along c": 0.45, "along b": 0.48}, "electron_density_of_states_mass_mₑ": 0.45, "effective_density_of_conduction_states_at_300_K_per_cm3": 7.5e+18, "distance_to_the_next_conduction_band_of_its_spin_eV": 2.19, "hole_mass_mₑ": 19, "hole_masses_by_direction_mₑ": {"along a": 13, "along c": 23, "along b": 27}, "hole_density_of_states_mass_mₑ": 18, "effective_density_of_valence_states_at_300_K_per_cm3": 2e+21, "distance_to_the_next_valence_band_of_its_spin_eV": 0.0}, "ground_state": {"method": "r²SCAN+U", "program": "dft", "energy_above_hull_meV_per_atom": 0, "magnetic_order": "antiferromagnetic"}, "notes_on_the_results": {"notes": ["The magnetic cell is twice as large as the crystal's primitive cell. That folds the bands, so the next band can be the same one, brought from another wavevector."], "on_the_method": {"known_error": "We have no test on magnets or on bands as narrow as its holes', whose masses depend strongly on the functional and the U, and whose real carriers often hop as small polarons."}}, "run_times": {"this_property": ["r²SCAN+U single point with band energies, 6 runs (32 atoms, 5×5×5 k-mesh, spin-polarised): from 26 s (bands at 1 k-point) to 5.1 min (bands at 320 k-points) on 16 vCPUs (Intel Xeon), summing to 15 min.", "BoltzTraP2, band interpolation and Boltzmann transport (32 atoms, 14 bands, 368 irreducible k-points): 7 s on 4 vCPUs (Intel Xeon).", "Together these used 4.0 vCPU-hours."]}}